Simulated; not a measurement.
{"property": "migration barrier of a dopant or an impurity", "host": "HfO2", "host_structure": "monoclinic", "guest": "Ar", "defect": "interstitial Ar", "charge": 0, "unpaired_electrons": 0, "choice_of_charge": "Only this charge was tried. It needn't be the stable one at a given Fermi level.", "definition": "The highest point of the lowest path that was found on which the guest can travel without end in at least one direction, counted from the defect's lowest form (a form is a relaxed local minimum), at a fixed charge and spin. As for diffusion in equilibrium, the path needn't pass through that form, though a guest that starts there has to get out of it first. The guest may take a host atom's site while that atom stays beside it (within 3.3 Å for the lowest form, unless the path has a lower one, and about 4.7 Å on the way, or 0.3 Å more in the larger cell). It leaves out the energy to form the defect, and any trapping at others.", "method": "Plane-wave PAW DFT in our DFT code, on the host's r²SCAN lattice, with the supercell fixed and all atoms free. Forms were relaxed from many starts and joined by climbing-image elastic bands, in r²SCAN at 420 eV, in 96 sites with one mean-value k-point. The search then went on from its low forms and hops in 240 sites with the Γ point. In all it took 118 relaxations and 81 bands in r²SCAN. r²SCAN's barrier is from single points on the deciding structures, at 520 eV with one mean-value k-point. HSE06's adds to each of those the change from r²SCAN to HSE06 in the 96-site cell, where both relaxed the forms and the bands. HSE06 had no search of its own. The barrier has no spin polarisation. Single points at 420 eV, with the searches' k-points, then tested the lowest form and the highest saddle against r²SCAN's triplet and, if that lay under 2.5 eV above, against a start with opposite spins. Warnings about magnetism can come from those. There is no zero-point, thermal, spin–orbit or added dispersion term.", "known_errors": "Against measured barriers of interstitials, r²SCAN missed 13 in covalent semiconductors, mostly silicon, by 0.11 eV on average (at worst 0.75 too low); 5 of H, Li and He in TiO₂, SnO₂ and In₂O₃ by 0.42 eV on average (at worst 1.15 too low); and 10 loosely measured ones, most in nitrides, by 0.43 eV on average (at worst 1.15 too low). HSE06 did about as well. None was of a halogen or in HfO₂, ZrO₂ or Al₂O₃, and a measured barrier can include trapping or be along a harder direction. The search can miss a lower form or path. A second one, with other random starts and twice the effort, moved 3 of 97 barriers by over 0.1 eV. VASP, on the same structures, came within 0.02 eV of 18 r²SCAN barriers of closed-shell defects in hosts with a gap, on average, and 0.11 at worst.", "migration_barrier_eV": {"r2SCAN": 2.5, "HSE06": 2.53}, "r2SCAN_barrier_is_for_travel": "within the (1 0 0) plane", "directions": {"about": "These are r²SCAN's as relaxed, and those by extent count from form A. Directions and planes are in the conventional cell, and stand for their equivalents, which together may span more dimensions than one path does. All but the lowest had a lighter search, and so are upper bounds.", "r2SCAN_barriers_by_extent_of_travel_eV": {"within the (1 0 0) plane": 2.5, "in all three dimensions": 2.74}}, "path": {"about": "Structures and energies here are r²SCAN's as relaxed, before the final single points, and energies count from form A. A letter stands for all of a form's copies by symmetry, and a hop may be taken either way. Up to five of the lowest forms are listed, with those on the path. Other atoms than those named may lie well off their sites.", "forms": {"A": {"r2SCAN_energy_eV": 0.0, "is": "Ar between the sites. Nearest to the guest are 7 O at 2.34 to 2.72 Å and 3 Hf at 2.49 to 2.67 Å."}, "B": {"r2SCAN_energy_eV": 0.2, "is": "Ar between the sites. Nearest to the guest are 5 O at 2.38 to 2.59 Å, 4 Hf at 2.48 to 2.83 Å and 2 O at 2.91 to 2.92 Å."}, "C": {"r2SCAN_energy_eV": 0.8, "is": "Ar 0.8 Å from a site of O, with a displaced O atom 2.8 Å from it. Nearest to the guest are 9 O at 2.49 to 2.96 Å, 3 Hf at 2.51 to 2.76 Å and 1 Hf at 3.03 Å."}, "D": {"r2SCAN_energy_eV": 1.71, "is": "Ar 0.9 Å from a site of Hf, with a displaced Hf atom 2.4 Å from it. Nearest to the guest are 5 O at 2.37 to 2.57 Å, 1 Hf at 2.41 Å, 1 Hf at 2.78 Å and 1 O at 2.88 Å."}, "E": {"r2SCAN_energy_eV": 2.39, "is": "Ar between the sites. Nearest to the guest are 7 O at 2.36 to 2.67 Å and 4 Hf at 2.50 to 2.78 Å."}}, "hops": [{"hop": 1, "between": ["A", "A"], "largest_moves": "Ar by 3.6 Å", "r2SCAN_energies_along_it_eV": [0.0, 0.21, 1.07, 1.94, 2.38, 2.5, 2.22, 1.41, 0.69, 0.23, 0.0], "is_the_highest": true}], "a_sequence_of_hops_that_repeats": [1], "at_the_highest_saddle": "Nearest to the guest are 7 O at 2.34 to 2.81 Å, 2 Hf at 2.36 to 2.42 Å and 1 Hf at 2.72 Å."}, "r2SCAN_as_relaxed_by_sites_in_the_supercell_eV": {"96": 2.5, "240": 2.5, "96, for the larger cell's form and saddle": 2.52}, "structures": {"about": "The cells are the host's r²SCAN ones. The atoms are those within 4.5 Å of the guest, in Å from it, as r²SCAN relaxed them. The saddle needn't lie beside the lowest form.", "space_group": "P2_1/c (14)", "conventional_cell_ang": [[5.114, 0.0, 0.0], [0.0, 5.182, 0.0], [-0.871, 0.0, 5.223]], "supercell_ang": [[-3.373, 10.363, -10.446], [3.373, 10.363, 10.446], [14.471, 0.0, 5.223]], "lowest_form": ["Ar 0.00 0.00 0.00", "O -0.73 1.43 1.71", "O -1.22 -1.99 0.47", "O 1.96 -1.26 -0.68", "O 0.11 1.97 -1.50", "Hf 1.24 0.27 -2.14", "O -0.53 -0.87 -2.35", "Hf -2.29 -0.14 1.14", "Hf 0.71 2.50 0.60", "O 2.33 1.32 -0.41", "O 1.36 -1.29 1.96", "Hf 0.70 -2.83 0.62", "O -2.78 1.32 -0.36", "Hf 2.99 -0.19 0.99", "O 1.83 1.37 2.20", "Hf 0.27 0.36 3.25", "O -1.41 -0.81 2.90", "Hf -1.75 -2.36 -1.56", "O -3.32 -1.18 -0.59", "O 0.00 -3.39 -1.31", "Hf -1.70 2.89 -1.63", "O -0.94 3.61 0.22", "O -2.36 1.37 -3.00", "O 0.46 0.87 -3.99", "O 2.27 -1.28 -3.27", "O -3.33 1.35 2.27", "O 2.78 1.39 -3.04", "Hf -1.30 -0.20 -4.20", "Hf -3.93 0.27 -2.02", "O 1.83 4.01 -0.60", "Hf 3.43 -2.35 -1.60", "O -3.78 -1.28 2.03", "O -2.88 -1.29 -3.21"], "highest_saddle": ["Ar 0.00 0.00 0.00", "O 1.99 1.20 -0.18", "O -1.71 0.78 -1.42", "Hf -0.51 -1.49 1.76", "Hf 0.23 2.06 -1.25", "O -1.28 -2.10 -0.25", "O -2.19 -0.29 1.34", "O 1.11 -2.33 0.63", "Hf 2.53 -0.71 -0.71", "O 1.22 0.33 -2.42", "O 0.35 0.21 2.78", "Hf -2.85 -0.81 -0.67", "Hf 2.00 1.48 1.84", "O 3.02 -0.31 1.34", "O 1.16 3.12 0.57", "O 1.66 -2.21 -2.03", "Hf 0.08 -3.36 -1.08", "O -1.48 2.41 2.14", "O -1.07 3.39 -0.45", "Hf 0.55 -1.20 -3.73", "Hf -3.24 1.36 1.92", "O -0.61 2.51 -3.06", "O -0.66 -2.66 -2.95", "O 0.74 -2.34 3.23", "O -1.59 -2.94 2.33", "O 1.74 3.05 -2.18", "O 3.79 0.46 -1.69", "O -1.16 -0.11 -4.02", "Hf -2.36 1.37 -3.29", "Hf -0.38 4.02 1.52", "O 0.81 2.93 3.12", "O -4.38 0.33 0.28", "Hf -0.74 1.80 4.06"]}, "warnings_in_any_run_including_those_set_aside": {"cutoff_below_recommended": "The cutoff of 420 eV is below the recommended 510 eV.", "neb_end_point": "The first end point is at least 1.694 eV higher than another geometry on the same side of the energy maximum, so the barrier from this end point is underestimated.", "lost_moment": "An atom or the cell lost its initial magnetic moment."}, "run_times": ["a first look at one charge, with several r²SCAN relaxations side by side, in our DFT code (97 atoms): 403 s on 16 vCPUs (AMD EPYC).", "a stretch of the search, which is many r²SCAN relaxations and elastic bands, in our DFT code, 4 runs (97 to 241 atoms): 2,573 to 6,320 s each on 16 vCPUs (AMD EPYC).", "r²SCAN single point, in our DFT code, 2 runs (97 atoms): 38 to 41 s each on 16 vCPUs (AMD EPYC).", "r²SCAN single point, at the higher cutoff and on the finer mesh, in our DFT code, 2 runs (241 atoms): 123 to 124 s each on 16 vCPUs (AMD EPYC).", "relaxations in r²SCAN and then in HSE06, in our DFT code (97 atoms): 134 s on 16 vCPUs (AMD EPYC).", "elastic bands in r²SCAN and then in HSE06, with their ends' relaxations, in our DFT code (97 atoms): 1,035 s on 16 vCPUs (AMD EPYC).", "HSE06 single point, in our DFT code (97 atoms): 151 s on 16 vCPUs (AMD EPYC).", "r²SCAN single points that test a closed shell against spin-polarised states, in our DFT code, 3 runs (97 to 241 atoms): 77 to 392 s each on 16 vCPUs (AMD EPYC)."]}